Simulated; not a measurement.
{"series": "Core levels of the products of the adsorption of the hydrogen halides on hydroxylated monoclinic HfO₂(-111), with 2.3 terminal OH and 2.3 bridging OH per nm²", "what_changes": "the halogen", "about": "These values are gathered from the members' own records, and the series may have further members that aren't given here. A pair of members is compared in the methods that have both. The methods disagree on it if two put it in opposite orders, each by more than any stated margin, and it's otherwise too close to tell if one is within that margin. Signs are counted likewise. A percentage is null where the mean size is within the margin. Agreement between methods doesn't show that they're right.", "quantities": [{"quantity": "shift of the named atom's line from the free molecule's, in eV", "methods_and_checks": ["Plane-wave PAW DFT in VASP 6.6.1, as the difference of total energies with and without a core hole, corrected on a surface for the hole's periodic images. Each functional takes the same structure, which r²SCAN+rVV10 in our DFT code relaxed, mostly from a learned potential's proposal. Each element's binding energies are tied to one measured line, so the functionals' agreement on their size shows little, and it's their changes between members that test them. The runs have a frozen core, and on our test molecules r²SCAN's 2p shifts of Al, Si, P and S were on average 6 to 7% larger than all-electron PySCF's, by up to 0.6 eV, and some metals' were off by as large a share or more. A small shift whose initial- and final-state parts nearly cancel can be off by a larger one. A member with unlike atoms of an element gives the sort that its note names. Unless the quantity names an element, that atom can be of another element from one member to the next, as the one that binds comes first. Outside metals each face has its own zero, its vacuum level, so a change of binding energy between faces includes that of their potentials, and spectra wouldn't show it as it stands. Members can differ in their site and coverage, and their own records have the known errors."], "members": [{"member": "HF", "note": "1s of F, bonded to Hf of the surface; counted from free HF's F bonded to H; its sort is unchecked against measurements", "r²SCAN": -4.84, "HSE06": -4.92, "PBEsol": -4.82}, {"member": "HCl", "note": "2p3/2 of Cl, bonded to Hf of the surface; counted from free HCl's Cl bonded to H; its sort is unchecked against measurements", "r²SCAN": -4.53, "HSE06": -4.54, "PBEsol": -4.45}, {"member": "HBr", "note": "3d5/2 of Br, bonded to Hf of the surface; counted from free HBr's Br bonded to H; its sort is unchecked against measurements", "r²SCAN": -3.61, "HSE06": -3.61, "PBEsol": -3.56}, {"member": "HI", "note": "3d5/2 of I, bonded to Hf of the surface; counted from free HI's I bonded to H; its sort is unchecked against measurements", "r²SCAN": -3.93, "HSE06": -3.91, "PBEsol": -3.83}], "agreement": {"margin": 0.1, "all methods": {"on_each_member's_sign": {"agree": 4, "disagree": 0}, "on_each_pair's_order": {"agree": 6, "disagree": 0}}, "HSE06 against r²SCAN": {"on_each_member's_sign": {"agree": 4, "disagree": 0}, "on_each_pair's_order": {"agree": 6, "disagree": 0}, "mean_difference": -0.0175, "mean_absolute_difference_as_percent_of_the_mean_size": 0.7, "mean_absolute_difference_in_changes_between_members_as_percent_of_their_mean_size": 7.2}, "PBEsol against r²SCAN": {"on_each_member's_sign": {"agree": 4, "disagree": 0}, "on_each_pair's_order": {"agree": 6, "disagree": 0}, "mean_difference": 0.0625, "mean_absolute_difference_as_percent_of_the_mean_size": 1.5, "mean_absolute_difference_in_changes_between_members_as_percent_of_their_mean_size": 6.3}}}, {"quantity": "shift from the substrate's own line, of a surface atom that the species has changed, in eV", "methods_and_checks": ["Plane-wave PAW DFT in VASP 6.6.1, as the difference of total energies with and without a core hole, corrected on a surface for the hole's periodic images. Each functional takes the same structure, which r²SCAN+rVV10 in our DFT code relaxed, mostly from a learned potential's proposal. Each element's binding energies are tied to one measured line, so the functionals' agreement on their size shows little, and it's their changes between members that test them. The runs have a frozen core, and on our test molecules r²SCAN's 2p shifts of Al, Si, P and S were on average 6 to 7% larger than all-electron PySCF's, by up to 0.6 eV, and some metals' were off by as large a share or more. A small shift whose initial- and final-state parts nearly cancel can be off by a larger one. A member with unlike atoms of an element gives the sort that its note names. Unless the quantity names an element, that atom can be of another element from one member to the next, as the one that binds comes first. Outside metals each face has its own zero, its vacuum level, so a change of binding energy between faces includes that of their potentials, and spectra wouldn't show it as it stands. Members can differ in their site and coverage, and their own records have the known errors."], "members": [{"member": "HF", "note": "4f7/2 of surface Hf bonded to 6 O, and to F of the species; its sort is unchecked against measurements", "r²SCAN": 0.15, "HSE06": 0.16, "PBEsol": 0.14}, {"member": "HCl", "note": "4f7/2 of surface Hf bonded to 6 O, and to Cl of the species; its sort is unchecked against measurements", "r²SCAN": 0.08, "HSE06": 0.09, "PBEsol": 0.08}, {"member": "HBr", "note": "4f7/2 of surface Hf bonded to 6 O, and to Br of the species; its sort is unchecked against measurements", "r²SCAN": 0.15, "HSE06": 0.16, "PBEsol": 0.13}, {"member": "HI", "note": "4f7/2 of surface Hf bonded to 6 O, and to I of the species; its sort is unchecked against measurements", "r²SCAN": 0.02, "HSE06": 0.03, "PBEsol": 0.02}], "agreement": {"margin": 0.1, "all methods": {"on_each_member's_sign": {"agree": 2, "disagree": 0, "too_close_to_tell": 2}, "on_each_pair's_order": {"agree": 2, "disagree": 0, "too_close_to_tell": 4}}, "HSE06 against r²SCAN": {"on_each_member's_sign": {"agree": 2, "disagree": 0, "too_close_to_tell": 2}, "on_each_pair's_order": {"agree": 2, "disagree": 0, "too_close_to_tell": 4}, "mean_difference": 0.01, "mean_absolute_difference_as_percent_of_the_mean_size": null, "mean_absolute_difference_in_changes_between_members_as_percent_of_their_mean_size": null}, "PBEsol against r²SCAN": {"on_each_member's_sign": {"agree": 2, "disagree": 0, "too_close_to_tell": 2}, "on_each_pair's_order": {"agree": 2, "disagree": 0, "too_close_to_tell": 4}, "mean_difference": -0.0075, "mean_absolute_difference_as_percent_of_the_mean_size": null, "mean_absolute_difference_in_changes_between_members_as_percent_of_their_mean_size": null}}}]}